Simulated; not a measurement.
{"formula": "K2Ni3F8", "space_group": "C2/m", "property": "orbital make-up of the electronic states", "method": {"name": "r²SCAN+U (U = 2.4 eV on Ni), with Löwdin's projections of the states", "program": "our DFT code", "known_error": "In our tests on eleven compounds of Cr to Ni, VASP's U, which acts on other orbitals than our DFT code's, gave the d states 1 to 9 points more of the valence edge, in one made the lowest empty state another band's, and moved the d states' centre up by up to 0.4 eV and the anion's p down by up to 0.6 in the five where those were compared, while another choice of orbitals often changes a share by 10 to 60% of itself."}, "notes": ["Our DFT code projects the states on free atoms' orbitals, made orthogonal by Löwdin's method, and our own script averages over energy, so counts and shares are approximate.", "A shell's centre is the mean energy of the middle 80% of its filled states, over all its element's atoms, and its marks are the means around their 10% and 90% points. Its count includes its share of the bonds, so a formally empty shell has one too.", "What a shell has below the lowest energy that is counted, as in the 2s bands of N, O and F, is left out, so its count can be short.", "Energies are from the valence-band top, and states are counted down to −12 eV, or −17 for K 3p. A shell may have gaps between its marks, so its centre is a mean and needn't be a level. Weight in a distant band can pull a mark far out, and the centre too.", "The U lowers the filled states of the shell that it acts on and raises the empty ones, so these figures depend on its size.", "The shares of the highest filled and the lowest empty state are means over any states that are degenerate with them. Those within 0.3 eV can differ, since a flatter band nearby can outweigh that state.", "The rest of the states lies in shells that aren't named, such as most elements' outer s, or in no orbital, as between the atoms. Most metals' empty p shells aren't projected on, so their neighbours' counts and shares take in part of that weight.", "The remaining notes are on the crystal's structure and ground state.", "In our tests on five chlorides and bromides, the gap in r²SCAN with a U was up to 1.5 eV too narrow. We have tested no fluoride, whose gap may be several eV too narrow.", "r²SCAN+U can choose the wrong magnetic order, or give one to a crystal that really has none."], "caution": "The crystal's structure or ground state is in some doubt; see the notes after the results.", "values": {"filled_shells": {"K 3p": {"electrons_per_atom": 6.0, "centre_eV": -10.57, "lower_mark_eV": -10.7, "upper_mark_eV": -10.5}, "Ni 3d": {"electrons_per_atom": 8.1, "centre_eV": -1.72, "lower_mark_eV": -4.7, "upper_mark_eV": -0.3}, "F 2p": {"electrons_per_atom": 5.8, "centre_eV": -2.88, "lower_mark_eV": -4.7, "upper_mark_eV": -0.9}}, "shares_within_0.3_eV_of_the_valence_band_top_percent": {"Ni 3d": 61, "F 2p": 38, "the rest": 1}, "shares_within_0.3_eV_of_the_conduction_band_bottom_percent": {"Ni 3d": 89, "F 2p": 7, "the rest": 4}, "shares_of_the_highest_filled_state_percent": {"Ni 3d": 55, "F 2p": 44, "the rest": 1}, "shares_of_the_lowest_empty_state_percent": {"Ni 3d": 89, "F 2p": 6, "the rest": 5}, "other_spins_edge_below_the_valence_band_top_eV": 0.0, "other_spins_edge_above_the_conduction_band_bottom_eV": 0.33, "top_and_bottom_have_opposite_spins": true}, "structure": {"cell": {"a": 12.379, "b": 6.194, "c": 5.303, "beta": 108.67}, "sites": [["K", "4i", 0.2735, 0, 0.829], ["Ni", "2a", 0, 0, 0], ["Ni", "4h", 0, 0.2564, 0.5], ["F", "4i", 0.0895, 0, 0.4016], ["F", "4i", 0.4017, 0, 0.54], ["F", "8j", 0.0913, 0.2206, 0.8832]], "relaxed_in": "r²SCAN+U (U = 2.4 eV on Ni)", "starting_structure": "a calculated one from the Alexandria database"}, "ground_state": {"method": "r²SCAN+U", "program": "our DFT code", "energy_above_hull_meV_per_atom": 59, "magnetic_order": "ferromagnetic", "kind_of_order_is_decided_in_this_method": false}, "notes_on_the_results": {"notes": ["The highest energy at which K 3p holds most of the states is −10.43 eV, and the next band begins 5.15 eV above that.", "The remaining notes are on the crystal's structure and ground state.", "The magnetic order is undecided, since the lowest states are too close to rank with confidence."]}, "run_times": {"this_property": ["Our DFT code, r²SCAN+U single point with density of states (13 atoms, 5×5×5 k-mesh, 1,100-point k-mesh for the density of states, spin-polarised): 81 s on 16 vCPUs (Intel Xeon)."]}}